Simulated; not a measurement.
{"material": "Fd-3m TiW(100) [bcc (100)] on I4₁md NbAs(001)", "family": "joints between two conductors", "design": {"substrate": "NbAs", "film": "TiW", "fit": 1}, "method": "One abrupt interface between two stoichiometric slabs in vacuum, at 0 K, with the film strained to the substrate. Indices are on the axes of each space group's standard setting. Each crystal was relaxed beforehand in r²SCAN+rVV10 in VASP. The learned potential PET-MAD ranked its faces and endings, and with D3 chose the arrangement, and but for magnetic metals and some other magnets set the film's thinning and inner displacements and each slab's far face, which DFT holds as they are. On earlier builds of our DFT code (PAW, 480 eV, dipole correction), r²SCAN+rVV10 first relaxed up to 6 Å on each side of the interface, and the same atoms of each slab alone, for up to three pairs of endings. The reported pair is the one that then had the highest work of separation less the cost of its two cuts, which is the potential's less what the bare slabs gain in DFT. The (001) of NbAs is cut with its metal outermost. Wherever its bare slab's outer plane isn't yet wholly of As, the method starts that slab again with its outer bilayer slid and turned over, so that each Nb lies over an atom of As in the next bilayer, and each As over one of Nb. The film is then joined to the substrate again. PET-MAD, with D3, tries 48 placings of the two relaxed slabs as rigid bodies, and r²SCAN+rVV10 relaxes the best. That cell ends 0.49 J/m² below the first, so it's reported, and its positions from the learned potential are that placing's. In the reported joined cell, NbAs's outer plane is wholly of As. The other bare slab is the search's own, and may not be its lowest.", "check_against_measurements": {"summary": "The works were compared with published values for 30 pairs. The 6 pairs of solid elements, whose values rest on estimated surface energies, were 0.27 J/m² off (root mean square), but the 24 of a metal on a carbide, nitride or boride, mostly measured as liquid drops and then raised by 28% (the median by which the solid metals' calculated surface energies exceed their liquids' measured surface tensions), were 1.3 J/m² too high on average, and their differences hardly beat predicting none (1.15 against 1.26 J/m²). The work functions of 41 faces, nearly all of elements, were 0.31 eV off, and 0.11 eV too low on average. Works between other compounds, and the distance, are unchecked. About a fifth of the library was added after this comparison: most of its magnets, ordered alloys and semimetals, every crystal of over 24 atoms, and those with Pr, Nd or a noble gas.", "properties": {"work of separation": {"bar": "missed, with an error in a change of 1.18 J/m², against a bar of 0.45 and 1.44 for predicting no change", "least_change_taken_as_resolved": "1.45 J/m²"}, "contact potential": {"bar": "missed, with an error in a change of 0.41 eV, against a bar of 0.30 and 0.82 for predicting no change", "least_change_taken_as_resolved": "0.45 eV"}}}, "warnings": ["TiW is a small ordered cell, which stands for a crystal whose mixed atoms are usually disordered.", "Nothing tests how far the two crystals would react in time, or whether this interface could be grown. Other faces, endings or oxygen contents can give very different values."], "caution": "Some of these results are doubtful; see the notes after them.", "substrate": {"formula": "NbAs", "space_group": "I4_1md", "lattice_lengths_A": [3.454, 3.454, 11.718], "face": "(001)", "cells_in_the_ending": 1, "outer_planes_before_relaxing": "Nb, As at 1.0 Å, Nb at 2.9 Å", "on_the_relaxed_bare_face": "each element's outermost atom lies at a depth of 0.0 Å for As and 1.0 Å for Nb", "bare_work_function_eV": 4.46}, "film": {"formula": "TiW", "space_group": "Fd-3m", "lattice_lengths_A": [6.341, 6.341, 6.341], "face": "(100)", "cells_in_the_ending": 1, "outer_planes_before_relaxing": "TiW, TiW at 1.6 Å", "on_the_relaxed_bare_face": "each element's outermost atom lies at a depth of 0.0 Å for Ti and 0.2 Å for W", "note": "The lattice lengths are the unstrained crystal's, and the bare levels the strained film's.", "bare_work_function_eV": 4.03}, "fit": "5 cells of TiW(100) on 8 of NbAs(001), with [031] along [1-10], in 95.4 Å² and 144 atoms; the film is strained by −2.6% and −2.6% in the plane and +3.3% along its normal", "values": {"work_of_separation_J_per_m2": 2.94, "shortest_distance_across_A": 2.43, "contact_potential_eV": -0.44}, "standard_errors": {}, "definitions": {"work_of_separation_J_per_m2": "The energy to part the interface into two relaxed slabs, with the film still strained.", "shortest_distance_across_A": "The shortest distance between an atom of the substrate and one of the film.", "contact_potential_eV": "The film's work function less the substrate's, on the bare faces that join."}, "search": ["the learned potential PET-MAD, with D3's dispersion, relaxed 32 placings, and has a work of separation of 4.62 J/m² for the first joined cell, against its own bare slabs", "NbAs ends, before relaxing and in one cell of its face, in Nb, As at 1.0 Å, Nb at 2.9 Å", "TiW ends, before relaxing and in one cell of its face, in TiW, TiW at 1.6 Å", "TiW's indices are on its ordered cell's axes, and its (100) is the (100) face of its parent bcc"], "other_endings": [], "bonding": "shortest distance across 2.43 Å (Ti–As, the film's atom first); contacts within 1.17 times their covalent radii and 0.7 Å of both atoms' shortest: Ti–As 12.6 per nm² at 2.43–2.88 Å, W–As 12.6 per nm² at 2.47–3.05 Å, Ti–Nb 1.0 per nm² at 2.78 Å, W–Nb 1.0 per nm² at 3.07 Å", "structure": {"cell_A": [[6.907, 6.907, 0.0], [-6.907, 6.907, 0.0], [0.0, 0.0, 38.4]], "symbols": "As Nb As Nb As Nb As Nb As Nb As Nb As Nb As Nb As Nb As Nb As Nb As Nb As Nb As Nb As Nb As Nb As Nb As Nb As Nb As Nb As Nb As Nb As Nb As Nb As Nb As Nb As Nb As Nb As Nb As Nb As Nb As Nb Ti W Ti W Ti W Ti W Ti W Ti W Ti W Ti W Ti W Ti W Ti W Ti W Ti W Ti W Ti W Ti W Ti W Ti W Ti W Ti W Ti W Ti W Ti W Ti W Ti W Ti W Ti W Ti W Ti W Ti W Ti W Ti W Ti W Ti W Ti W Ti W Ti W Ti W Ti W Ti W", "substrate_atoms": 64, "positions_from_the_learned_potential_A": [[-1.73, 5.17, 7.64], [3.45, 10.35, 8.57], [-3.45, 5.17, 10.56], [-1.73, 3.45, 11.54], [3.45, 10.36, 13.47], [-1.73, 5.18, 14.42], [5.18, 8.63, 17.22], [3.45, 6.9, 16.21], [-1.73, 8.63, 7.64], [-3.45, 6.9, 8.57], [-3.45, 8.63, 10.56], [-1.73, 6.9, 11.54], [-3.45, 6.9, 13.47], [-1.73, 8.63, 14.42], [1.73, 8.63, 17.22], [0.0, 6.9, 16.21], [-5.18, 8.63, 7.64], [0.0, 13.81, 8.57], [0.0, 1.72, 10.56], [-5.18, 6.9, 11.54], [0.0, 13.81, 13.47], [-5.18, 8.63, 14.42], [-1.73, 5.18, 17.22], [0.0, 13.81, 16.21], [1.72, 5.17, 7.64], [0.0, 3.45, 8.57], [0.0, 5.17, 10.56], [1.73, 3.45, 11.54], [0.0, 3.45, 13.47], [1.73, 5.18, 14.42], [1.73, 12.08, 17.22], [-3.45, 6.9, 16.21], [1.72, 8.63, 7.64], [0.0, 6.9, 8.57], [0.0, 8.63, 10.56], [1.73, 6.9, 11.54], [0.0, 6.9, 13.47], [1.73, 8.63, 14.42], [-5.18, 8.63, 17.22], [-3.45, 10.36, 16.21], [1.72, 12.08, 7.64], [0.0, 10.35, 8.57], [0.0, 12.08, 10.56], [1.73, 10.36, 11.54], [0.0, 10.36, 13.47], [1.73, 12.08, 14.42], [-1.73, 8.63, 17.22], [0.0, 3.45, 16.21], [-1.73, 12.08, 7.64], [-3.45, 10.35, 8.57], [3.45, 5.17, 10.56], [-1.73, 10.36, 11.54], [-3.45, 10.36, 13.47], [-1.73, 12.08, 14.42], [1.73, 5.18, 17.22], [0.0, 10.36, 16.21], [5.18, 8.63, 7.64], [3.45, 6.9, 8.57], [3.45, 8.63, 10.56], [5.18, 6.9, 11.54], [3.45, 6.9, 13.47], [5.18, 8.63, 14.42], [-1.73, 12.08, 17.22], [3.45, 10.36, 16.21], [2.08, 4.16, 30.76], [3.46, 6.93, 30.5], [1.39, 6.24, 29.09], [4.15, 4.86, 29.08], [3.46, 6.93, 27.47], [2.08, 4.16, 27.44], [4.15, 4.85, 25.82], [1.39, 6.24, 25.82], [2.08, 4.16, 24.21], [3.46, 6.93, 24.22], [1.39, 6.24, 22.55], [4.15, 4.85, 22.56], [3.46, 6.93, 20.92], [2.08, 4.16, 20.95], [4.15, 4.86, 19.31], [1.39, 6.23, 19.55], [0.7, 8.3, 30.76], [2.08, 11.08, 30.5], [0.0, 10.38, 29.09], [2.77, 9.0, 29.08], [2.08, 11.07, 27.47], [0.7, 8.31, 27.44], [2.77, 9.0, 25.82], [0.01, 10.38, 25.82], [0.7, 8.31, 24.21], [2.08, 11.07, 24.22], [0.01, 10.38, 22.55], [2.77, 9.0, 22.56], [2.08, 11.07, 20.92], [0.7, 8.31, 20.95], [2.77, 9.0, 19.31], [0.01, 10.38, 19.55], [-2.06, 2.78, 30.76], [-0.69, 5.55, 30.5], [-2.76, 4.85, 29.09], [0.01, 3.47, 29.08], [-0.68, 5.54, 27.47], [-2.07, 2.78, 27.44], [0.01, 3.47, 25.82], [-2.75, 4.85, 25.82], [-2.06, 2.78, 24.21], [-0.68, 5.54, 24.22], [-2.75, 4.85, 22.55], [0.01, 3.47, 22.56], [-0.68, 5.55, 20.92], [-2.06, 2.78, 20.95], [0.01, 3.48, 19.31], [-2.75, 4.85, 19.55], [-3.44, 6.92, 30.76], [-2.07, 9.7, 30.5], [-4.14, 9.0, 29.09], [-1.38, 7.62, 29.08], [-2.07, 9.69, 27.47], [-3.45, 6.93, 27.44], [-1.37, 7.62, 25.82], [-4.14, 9.0, 25.82], [-3.44, 6.93, 24.21], [-2.06, 9.69, 24.22], [-4.14, 9.0, 22.55], [-1.37, 7.62, 22.56], [-2.06, 9.69, 20.92], [-3.44, 6.93, 20.95], [-1.37, 7.62, 19.31], [-4.14, 9.0, 19.55], [-0.68, 12.45, 30.76], [0.69, 1.41, 30.5], [5.53, 7.62, 29.09], [-5.52, 6.24, 29.08], [0.7, 1.4, 27.47], [-0.68, 12.45, 27.44], [-5.52, 6.23, 25.82], [5.53, 7.62, 25.82], [-0.68, 12.45, 24.21], [0.7, 1.4, 24.22], [5.53, 7.62, 22.55], [-5.52, 6.24, 22.56], [0.7, 1.4, 20.92], [-0.68, 12.45, 20.95], [-5.52, 6.24, 19.31], [5.54, 7.62, 19.55]], "relaxed_positions_A": [[-1.73, 5.17, 7.64], [3.45, 10.35, 8.57], [-3.45, 5.17, 10.56], [-1.73, 3.45, 11.54], [3.44, 10.36, 13.48], [-1.75, 5.17, 14.4], [5.19, 8.76, 17.17], [3.46, 6.91, 16.38], [-1.73, 8.63, 7.64], [-3.45, 6.9, 8.57], [-3.45, 8.63, 10.56], [-1.73, 6.9, 11.54], [-3.45, 6.9, 13.51], [-1.73, 8.61, 14.47], [1.52, 8.57, 17.35], [-0.01, 6.91, 16.22], [-5.18, 8.63, 7.64], [0.0, 13.81, 8.57], [0.0, 1.72, 10.56], [-5.18, 6.9, 11.54], [0.01, 13.81, 13.48], [-5.15, 8.64, 14.4], [-1.59, 5.17, 17.18], [0.01, 13.81, 16.22], [1.72, 5.17, 7.64], [0.0, 3.45, 8.57], [0.0, 5.17, 10.56], [1.73, 3.45, 11.54], [0.0, 3.45, 13.43], [1.73, 5.2, 14.4], [1.79, 11.85, 17.44], [-3.45, 6.91, 16.4], [1.72, 8.63, 7.64], [0.0, 6.9, 8.57], [0.0, 8.63, 10.56], [1.73, 6.9, 11.54], [-0.0, 6.91, 13.48], [1.76, 8.63, 14.46], [-5.31, 8.65, 17.18], [-3.44, 10.36, 16.22], [1.72, 12.08, 7.64], [0.0, 10.35, 8.57], [0.0, 12.08, 10.56], [1.73, 10.36, 11.54], [0.0, 10.36, 13.49], [1.73, 12.11, 14.47], [-1.78, 8.86, 17.42], [0.0, 3.45, 16.05], [-1.73, 12.08, 7.64], [-3.45, 10.35, 8.57], [3.45, 5.17, 10.56], [-1.73, 10.36, 11.54], [-3.44, 10.36, 13.48], [-1.75, 12.09, 14.46], [1.73, 5.05, 17.17], [0.01, 10.36, 16.2], [5.18, 8.63, 7.64], [3.45, 6.9, 8.57], [3.45, 8.63, 10.56], [5.18, 6.9, 11.54], [3.46, 6.9, 13.51], [5.18, 8.61, 14.4], [-1.52, 12.15, 17.34], [3.44, 10.37, 16.22], [2.08, 4.15, 30.63], [3.45, 6.92, 30.36], [1.38, 6.23, 28.96], [4.15, 4.85, 28.95], [3.46, 6.92, 27.34], [2.07, 4.15, 27.31], [4.15, 4.85, 25.69], [1.39, 6.23, 25.69], [2.08, 4.17, 24.06], [3.46, 6.92, 24.07], [1.38, 6.29, 22.4], [4.11, 4.83, 22.42], [3.46, 6.92, 20.81], [2.02, 4.14, 20.84], [3.74, 4.77, 19.07], [1.39, 6.44, 19.22], [0.7, 8.3, 30.63], [2.07, 11.07, 30.36], [-0.0, 10.37, 28.96], [2.76, 8.99, 28.95], [2.07, 11.06, 27.34], [0.69, 8.3, 27.31], [2.77, 8.99, 25.69], [0.0, 10.37, 25.69], [0.7, 8.32, 24.06], [2.07, 11.06, 24.07], [0.0, 10.37, 22.38], [2.81, 9.01, 22.42], [2.03, 11.1, 20.76], [0.71, 8.37, 20.8], [3.17, 9.06, 19.07], [-0.0, 10.38, 19.28], [-2.06, 2.77, 30.63], [-0.69, 5.54, 30.36], [-2.76, 4.85, 28.96], [0.0, 3.47, 28.95], [-0.69, 5.54, 27.34], [-2.07, 2.77, 27.31], [0.0, 3.46, 25.69], [-2.76, 4.85, 25.69], [-2.07, 2.76, 24.06], [-0.69, 5.55, 24.08], [-2.79, 4.86, 22.42], [0.0, 3.46, 22.45], [-0.66, 5.47, 20.84], [-2.01, 2.78, 20.85], [-0.01, 3.47, 18.82], [-2.92, 4.85, 19.24], [-3.45, 6.91, 30.63], [-2.07, 9.69, 30.36], [-4.14, 8.99, 28.96], [-1.38, 7.61, 28.95], [-2.07, 9.68, 27.34], [-3.45, 6.92, 27.31], [-1.38, 7.61, 25.69], [-4.14, 8.99, 25.69], [-3.45, 6.92, 24.07], [-2.07, 9.68, 24.07], [-4.11, 8.98, 22.42], [-1.38, 7.6, 22.43], [-2.02, 9.65, 20.77], [-3.45, 6.92, 20.84], [-1.27, 7.18, 19.1], [-3.97, 8.98, 19.24], [-0.68, 12.44, 30.63], [0.69, 1.4, 30.36], [5.53, 7.61, 28.96], [-5.52, 6.23, 28.95], [0.69, 1.39, 27.34], [-0.69, 12.44, 27.31], [-5.52, 6.23, 25.69], [5.53, 7.61, 25.69], [-0.69, 12.43, 24.06], [0.7, 1.38, 24.08], [5.54, 7.54, 22.41], [-5.52, 6.23, 22.43], [0.67, 1.46, 20.84], [-0.71, 12.37, 20.81], [-5.62, 6.64, 19.11], [5.53, 7.39, 19.22]], "largest_force_eV_per_A": 0.031}, "notes_on_the_results": {"warnings": ["The joined cell has rearranged, moving an atom of As in NbAs by 2.2 Å, and another search could end elsewhere.", "Alone, the slab of NbAs has rearranged, moving an atom of Nb by 2.1 Å, much as in the joined cell. Its bare levels are that slab's, and the work is measured against it.", "The new slab is one more start, and not a search of the face's reconstructions, and the second joined cell is one more placing. A lower joined cell would have a higher work, and could have another line-up and dipole. The comparison with measurements had each search's own bare slabs and joined cell, so it doesn't test a work that is found this way."]}, "run_times": ["structure search with the learned potential PET-MAD and D3 (144 atoms): 281 s on 16 vCPUs (AMD EPYC).", "r²SCAN+rVV10 relaxation of a slab in our DFT code, 3 runs (64 to 144 atoms): 159 to 331 s each on 16 vCPUs (AMD EPYC, Intel Xeon).", "r²SCAN+rVV10 single point of a slab in our DFT code (144 atoms): 248 s on 60 vCPUs (AMD EPYC).", "r²SCAN+rVV10 single point of a slab in our DFT code, 2 runs (64 to 80 atoms): 70 to 157 s each on 16 vCPUs (AMD EPYC).", "r²SCAN+rVV10 single point of a slab in our DFT code, 3 runs (80 to 144 atoms): 75 to 930 s each on 16 vCPUs (AMD EPYC, Intel Xeon).", "r²SCAN+rVV10 single point of a slab in our DFT code, 2 runs (64 atoms): 90 to 133 s each on 8 vCPUs (AMD EPYC, Intel Xeon).", "r²SCAN+rVV10 relaxation of a slab in our DFT code (64 atoms): 150 s on 8 vCPUs (Intel Xeon).", "search of a film's placings with the learned potential PET-MAD and D3 (144 atoms): 138 s on 16 vCPUs (AMD EPYC).", "r²SCAN+rVV10 relaxation of a slab in our DFT code (144 atoms): 363 s on 16 vCPUs (AMD EPYC)."]}